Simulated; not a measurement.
{"material": "amorphous Ge₄₄As₈Se₃₁Te₁₇", "nominal_atomic_percent": {"As": 8.0, "Ge": 44.0, "Se": 31.0, "Te": 17.0}, "how_its_cells_were_made": "A learned potential (a NEP) cooled 6 melts of about 100 atoms (starting temperature 1200 K) at 0.7 K/ps, under 0.3 GPa, and another, PET-MAD, annealed them. VASP, in r²SCAN+rVV10 without spin, then relaxed each glass's atoms and volume at 0 K. The melts were cooled under a load, which was chosen to bring six trial glasses near their measured densities. So fast a quench leaves more disorder than a real glass has, and the composition may really crystallise or unmix.", "cell": "Number 4 of 6. One cell's values scatter about the glass's.", "atoms_in_the_cell": {"As": 8, "Ge": 44, "Se": 31, "Te": 17}, "structure": {"method": "A learned potential's quench, last relaxed in r²SCAN+rVV10 by our DFT code.", "cubic_cell_side_angstrom": 14.044, "positions_angstrom": {"As": [[10.71, 2.49, 2.54], [8.42, 3.2, 2.29], [10.99, 11.51, 10.21], [10.93, 12.96, 6.42], [9.16, 5.82, 13.93], [9.17, 3.26, 13.93], [12.43, 4.35, 11.7], [5.19, 12.09, 4.41]], "Ge": [[13.71, 6.54, 4.82], [3.82, 0.1, 5.05], [10.54, 7.28, 8.9], [11.93, 11.32, 4.88], [12.34, 12.38, 8.34], [2.56, 11.41, 13.5], [8.94, 0.73, 8.57], [10.99, 8.88, 1.07], [10.34, 3.6, 7.19], [8.8, 12.15, 9.09], [0.12, 8.59, 8.21], [5.08, 8.65, 2.25], [1.12, 2.83, 8.67], [6.01, 10.62, 7.62], [0.35, 11.04, 7.81], [4.95, 0.77, 0.99], [12.35, 0.62, 5.34], [8.5, 6.37, 11.6], [4.25, 10.93, 2.52], [3.16, 11.53, 10.1], [7.97, 11.42, 1.81], [11.59, 5.98, 13.41], [6.96, 3.77, 10.75], [6.91, 2.86, 13.07], [11.33, 13.84, 10.97], [2.3, 4.53, 1.01], [12.55, 5.78, 1.65], [10.6, 11.73, 13.28], [11.37, 2.88, 4.9], [0.82, 4.77, 12.07], [7.09, 1.0, 2.64], [0.67, 0.09, 11.92], [12.41, 5.94, 9.82], [4.1, 1.17, 7.6], [5.84, 6.85, 4.85], [4.82, 10.28, 12.78], [3.64, 2.92, 11.31], [11.31, 7.44, 5.15], [6.15, 8.92, 9.44], [13.55, 4.01, 4.36], [5.19, 13.23, 10.3], [4.79, 3.7, 3.89], [10.23, 0.12, 2.56], [1.36, 2.47, 5.01]], "Se": [[13.82, 3.74, 1.97], [9.22, 4.53, 10.25], [2.79, 1.01, 9.83], [6.79, 4.68, 4.8], [13.98, 7.46, 2.6], [4.63, 10.16, 5.71], [9.34, 8.41, 10.61], [1.54, 6.4, 13.58], [8.41, 10.66, 7.19], [5.77, 13.05, 7.84], [6.28, 0.59, 12.95], [12.38, 0.07, 13.06], [12.18, 8.2, 13.04], [11.8, 8.91, 7.6], [9.35, 1.06, 10.97], [1.75, 2.81, 13.11], [2.46, 1.19, 3.31], [2.47, 12.03, 7.86], [9.1, 13.44, 0.57], [5.62, 11.95, 0.79], [10.51, 9.56, 4.13], [12.8, 0.55, 9.21], [4.9, 8.13, 14.0], [8.54, 13.64, 4.12], [7.17, 8.2, 3.36], [12.24, 10.98, 0.84], [5.87, 1.59, 4.77], [14.01, 7.61, 10.36], [2.37, 13.78, 13.75], [0.44, 0.79, 6.45], [2.24, 4.78, 10.12]], "Te": [[0.32, 10.56, 5.25], [1.75, 10.67, 1.88], [5.9, 6.09, 11.26], [12.87, 4.56, 7.64], [0.81, 11.36, 11.43], [1.62, 7.22, 6.47], [5.36, 7.01, 7.38], [3.58, 8.95, 10.36], [5.18, 3.69, 0.85], [2.96, 3.67, 6.72], [10.37, 5.92, 3.1], [9.36, 6.3, 6.72], [12.64, 13.16, 3.05], [3.6, 6.86, 3.45], [8.66, 9.64, 13.84], [6.55, 2.3, 8.62], [7.15, 11.44, 11.08]]}}, "density": {"method": "The volume that VASP's r²SCAN+rVV10 gave after the learned potential's quench.", "known_error": "It was about 4% under the measured density in 32 chalcogenide glasses and films.", "g_per_cm3": 5.04}, "thermal_conductivity": {"method": "Calculated by the harmonic theory of Allen and Feldman, in r²SCAN+rVV10 without spin, by our plane-wave PAW DFT code. That relaxed the cell's atoms again at its volume, to 0.003 eV/Å, and found its force constants by perturbation theory, at 300 eV and Γ. They were interpolated to 4×4×4 wavevectors. The long-ranged forces of the Born charges are left out in this cell, where the filled and empty levels at that k-point, which may be a defect's, lie within 0.5 eV, and the levels there are smeared by 0.05 eV. A mode's diffusivity sums its couplings to the others by the heat flux, and we gave that sum's delta function a Gaussian's standard deviation of 0.39 meV, which is four spacings of the lower half of the modes. The modes have Bose–Einstein statistics, and the structure is frozen at every temperature. Anharmonicity, the long free paths of sound waves, any electrons' heat and a film's interfaces are left out.", "known_error": "It usually reads low, and it failed its check on changes. For about 35 chalcogenide glasses and films at room temperature, it gave a median of about 0.75 of the measured value, and 0.6 to 1.15 for eight in ten. Most bulk selenides read about 0.7, as did Ge₂Sb₂Te₅, the best-measured film, while one laboratory's films and two Te-rich glasses mostly read high. It followed the changes among bulk Ge–Ga–Se glasses, but among like tellurides it did worse than assuming none. Other temperatures are unchecked, and many such glasses soften or crystallise below 600 K.", "at_300_k_w_per_m_k": 0.176, "along_x_y_and_z_at_300_k_w_per_m_k": [0.162, 0.173, 0.194], "by_temperature_w_per_m_k": {"100 K": 0.16, "150 K": 0.169, "200 K": 0.173, "250 K": 0.175, "300 K": 0.176, "400 K": 0.178, "500 K": 0.178, "600 K": 0.178}}, "run_times": ["r²SCAN+rVV10 relaxation, perturbation theory and Allen–Feldman sums in our DFT code (100 atoms): 819 s on 16 vCPUs (AMD EPYC)."]}